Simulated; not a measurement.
{"formula": "PbAu3O6", "space_group": "C2/m", "property": "magnetic ground state among collinear orders", "method": {"name": "r²SCAN", "program": "dft", "known_error": "On oxides and halides that come out as metals without a U in our tests, it told rightly whether a magnet has a net moment or is an antiferromagnet in 25 of 44, and gave moments to 32 of 38 that have no magnetic order. Its competing phases and elements may have used any of our builds. Put on one zero, their energies agreed within 0.13 meV per atom in nine of ten, but about one magnetic run in fifty ended in another state."}, "notes": ["The moments are spins alone, and a site's is that within a sphere whose radius is about 0.4 of its atom's shortest bond.", "A label such as Au1 counts that element's sites, in the structure's order.", "The values leave out spin–orbit coupling.", "Without a U, r²SCAN can turn an insulating oxide or halide with moments into a metal.", "r²SCAN can give a metal moments that are too large, or that the real one lacks, and can choose the wrong order."], "caution": "Some of these results are doubtful; see the notes after them.", "values": {"magnetic_order": "antiferromagnetic", "kind_of_order_is_decided_in_this_method": true, "net_moment_μB_per_formula_unit": 0.0, "site_moments_μB": {"Pb": [0.11, -0.11], "Au1": [0.03, -0.03], "Au2": [0.02, -0.02], "O1": [0.05, -0.05], "O2": [0.1, -0.1]}, "list_of_orders": [{"order": "the ground state's order (spins opposed in all of the O2–O2 pairs at 2.79 Å)", "energy_meV_per_magnetic_atom": -3.3}, {"order": "spins opposed in all of the O1–Pb pairs at 2.68 Å, half of the O2–O2 pairs at 2.79 Å and half of the O1–O2 pairs at 2.92 Å", "energy_meV_per_magnetic_atom": -2.4}, {"order": "spins opposed in none of the O1–Pb pairs at 2.68 Å, all of the O2–O2 pairs at 2.79 Å and all of the O1–O2 pairs at 2.92 Å", "energy_meV_per_magnetic_atom": -1.6}, {"order": "parallel spins", "energy_meV_per_magnetic_atom": 0}]}, "structure": {"cell": {"a": 10.499, "b": 6.885, "c": 4.138, "beta": 99.64}, "sites": [["Pb", "2a", 0, 0, 0], ["Au", "2b", 0, 0.5, 0], ["Au", "4f", 0.25, 0.25, 0.5], ["O", "4i", 0.1535, 0, 0.5418], ["O", "8j", 0.1296, 0.2906, 0.0814]], "relaxed_in": "r²SCAN", "starting_structure": "a calculated one from the Alexandria database"}, "ground_state": {"method": "r²SCAN", "program": "dft", "energy_above_hull_meV_per_atom": 49}, "notes_on_the_results": {"notes": ["By their coarse meshes of k-points, the list's energies can be several meV off.", "Spins are parallel out to 2.69 Å, and opposed in all of the O2–O2 pairs at 2.78 Å and in none at 2.88 Å. Each spin is spread over several atoms or lies between them. The spin density's absolute value adds up to 0.90 μB per formula unit, and the moments within atomic spheres, without their signs, to 0.69. The state that counts as parallel spins has a net moment of 0.81 μB per formula unit.", "This is the lowest state found from 13 collinear starts. The list's distances and energies, per magnetic atom, are from rougher runs with fewer k-points, on the structure relaxed from parallel spins. With the two compared states relaxed and with the full k-points, this state lies 3.0 meV per magnetic atom below parallel spins. The list leaves out the starts that lost their opposed spins, or that were compared only on other k-points, and some higher states. The atoms that count as magnetic here are all of the Pb and 2/3 of the O."]}}